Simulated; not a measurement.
{"formula": "AgSbF6", "space_group": "Ia-3", "property": "point defect", "of": {"defect": "Ni on Sb's site"}, "method": {"name": "r²SCAN supercell at one k-point, searched from several starting structures in PBEsol, relaxed in VASP, given its energies by single points in our DFT code, corrected for its size, and set against HSE06's band edges", "program": "VASP 6.6.1 for the supercells' structures, with our DFT code for their energies, our DFT code for the band edges and the permittivity, and pydefect 0.10.1 for the correction", "known_error": "Twenty-nine levels of Ti to Cu, nearly all in tetrahedral semiconductors, were 0.2 eV from measured ones on average, but both in gaps of over 3.5 eV were 0.8 too high, and localised holes were up to 0.8 eV too deep; formation energies were 0.5 eV off for Schottky and Frenkel pairs, nearly all in halides, and a like calculation of neutral oxygen vacancies was 0.8 eV off. All those tests but the oxygen vacancies' had VASP's energies for the supercells, and not our DFT code's. The cells weren't relaxed again in our DFT code, which would usually change the energies only slightly. A capture's relaxation and emission peak are more sensitive to that."}, "notes": ["The remaining notes are on the crystal's structure and ground state.", "r²SCAN puts Cu's and Ag's filled d levels too high, so such a compound's gap is typically 1 to 2 eV too narrow, and can close.", "With spin–orbit coupling a gap in r²SCAN is usually too narrow, so it needn't be nearer the real one than the gap without."], "caution": "Some of these results are doubtful; see the notes after them.", "structure": {"cell": {"a": 9.72}, "sites": [["Ag", "8a", 0, 0, 0], ["Sb", "8b", 0.25, 0.25, 0.25], ["F", "48e", 0.1039, 0.1361, 0.3118]], "relaxed_in": "r²SCAN", "starting_structure": "a measured one from the Crystallography Open Database"}, "values": {"host_band_gap_eV": 3.73, "stable_charges": [0, -1, -2, -3], "further_charges_may_be_stable": true, "transition_levels": [{"charges": "0/-1", "above_valence_band_eV": 1.13, "below_conduction_band_eV": 2.6, "kind": "hole localised at the defect"}, {"charges": "-1/-2", "above_valence_band_eV": 2.55, "below_conduction_band_eV": 1.18}, {"charges": "-2/-3", "above_valence_band_eV": 3.69, "below_conduction_band_eV": 0.04}], "formation_energy_with_fermi_level_at_valence_band_top_eV": {"0": 0.42, "-1": 1.54, "-2": 4.1, "-3": 7.79}, "formation_energy_with_fermi_level_in_mid_gap_eV": -0.32, "growth_for_these_energies": {"favours_the_defect": "most", "chemical_potentials_from_elements_at_0_K_eV": {"Ni": -4.58, "Sb": -9.44}, "in_equilibrium_with": ["solid Ag₃Sb₄F₂₄ from the Materials Project", "solid AgF₂ from the Materials Project", "solid NiF₂ from the Materials Project"]}, "unpaired_electrons": {"0": 1, "-1": 0, "-2": 1, "-3": 2}, "capture_of_a_carrier": {"charge_before": -2, "captures": "hole", "zero_phonon_line_eV": 2.55, "relaxation_energy_eV": 1.11, "mean_phonon_energy_meV": 35, "huang_rhys_factor": 31.2, "classical_barrier_to_nonradiative_capture_eV": 0.47, "emission_peak_if_radiative_eV": 1.45, "emission_width_at_300_K_eV": 0.6}}, "ground_state": {"method": "r²SCAN", "program": "our DFT code", "energy_above_hull_meV_per_atom": 0, "magnetic_order": "none"}, "notes_on_the_results": {"notes": ["Charges from −1 to −3 were calculated, in a supercell of 64 atoms whose images lie 9.7 Å apart. There, at one mean-value k-point, away from Γ, VASP relaxed 16 defect structures with PBEsol, and then, with r²SCAN, the best at each charge that the defect held. A relaxation stops, often at its first step in the second functional, once it is predicted to gain under 4 meV more in the first or 8 meV in the second, and that gain is counted. One that runs out of steps may have up to 50 meV left. The size correction (after Kumagai and Oba) uses a static permittivity taken as 10.2. In our DFT code's perturbation theory with r²SCAN a polar vibration is too near zero in frequency to fix the permittivity, and that vibration is taken as real and very soft.", "Aligned by the mean electrostatic potential, HSE06's valence-band top lies 1.08 eV below r²SCAN's, and its conduction-band bottom 0.55 eV above r²SCAN's, whose gap is 2.10 eV with the supercell's settings. These values leave out spin–orbit coupling, which narrows the ground state's gap by 0.15 eV. Unless it is said below, a deep level stays put while those edges move, so its depth changes by that edge's shift.", "The formation energies and levels are from single points in our DFT code with r²SCAN, at the same k-point, on the structures that VASP relaxed: the perfect cell's and the defect's at charges of −1, −2 and −3, and also as the trapped hole distorts it. The elements' energies are our DFT code's too, as the chemical potentials are. The structures, the spins, the orbitals that decide which states count and the relaxation that follows a capture are VASP's. So are r²SCAN's own gap and band edges above, and the energy by which the perfect crystal traps a carrier, which therefore compares only roughly with the energies here.", "At the level (0/−1) the hole is localised on a single Ag (one with 4 F neighbours). Its energy is taken from the orbital that it empties, in the distorted cell with that orbital filled, since r²SCAN would spread it out, and moves with the valence-band top from r²SCAN to HSE06. It isn't known whether the defect can turn positive, since no starting structure put a second hole into the first one's distortion.", "At a charge of −3, with two unpaired electrons and 88% of the atoms' spin on one Ni, it has 6 F at 1.97 to 2.00 Å, where Sb had 6 F at 1.90 Å, and 2 Ag atoms have moved 1.2 Å towards the defect's site. At a charge of −2, with one unpaired electron and 78% of the atoms' spin on one Ni, it has 6 F at 1.82 to 1.98 Å, where Sb had 6 F at 1.90 Å, and 2 Ag atoms have moved 1.1 Å towards the defect's site. At a charge of −1, it has 6 F at 1.82 Å, where Sb had 6 F at 1.90 Å, and 2 Ag atoms have moved 0.9 to 1.0 Å towards the defect's site. At a charge of 0 the defect has the localised hole. 78% of its orbital is on one Ag, with 9% on one F nearby. The Ag's 4 bonds to F, of 2.39 to 2.57 Å, shorten by between 0.01 and 0.35 Å. The Ag moves 0.56 Å relative to those neighbours.", "At a charge of −2 the defect can capture a hole from the valence-band top, which frees 2.55 eV. The atoms then move, by 7.2 amu^½ Å in mass-weighted distance, and give 1.11 eV to phonons, so the emission peaks at 1.45 eV. Of that relaxation, 0.68 eV is the correction for the cell's size, mostly for the ions' polarisation beyond it. The motion and its forces are only those within the cell. By the forces that set off that motion, the phonons' mean energy is 35 meV, and so the Huang–Rhys factor is 31. That makes the band 0.47 eV wide at half its height in the cold, and 0.60 eV at 300 K. The two states' parabolas cross 0.47 eV up, which is the classical barrier to capture without light. Any error in HSE06's gap passes into these energies. Stiff modes rule the phonons' mean energy, so the Huang–Rhys factor is a lower bound. This isn't the light of a transition within Ni's own d or f shells, which wasn't calculated. The hole is taken from its band's edge, though by this method it first traps itself in this crystal, by 0.94 eV, which would lower the zero-phonon line by as much. In our tests in GaN, this method's emission peaks were 0.15 to 0.9 eV too low.", "At a charge of −3 at least one starting structure didn't settle, or rearranged the whole cell, and is left out. Where Ni has a partly filled d or f shell, its levels are less sure, since r²SCAN misplaces such a shell. No run was made at a positive charge, since the search stops where PBEsol shows no level of the defect's own for more holes, so such a state isn't ruled out. That near the conduction-band bottom, and at so high a charge, (−2/−3) may not lie in the gap at all, given the error of the correction for the cell's size.", "By this method a hole also traps itself in the perfect crystal, by 0.94 eV, so no more than the rest of its depth binds it to the defect.", "F₂ is taken as no richer than at 1000 K and 1 bar, and all else is at 0 K. With the Fermi level less than 2.19 eV below the conduction-band bottom its energy is below zero, so it would form until it had pushed the Fermi level back.", "The size correction reaches 2.2 eV, so the energy at a charge of −3 is less sure. The level (−2/−3) lies inside r²SCAN's own conduction band, and would leave the gap if it moved with that edge to HSE06's. By this method, the last electron at a charge of −3 is bound hardly more deeply, if at all, than one that traps itself in the perfect crystal, which gains 0.32 eV with its self-interaction avoided. So it may belong or pass to the host, and that charge may not be stable. Only the nearest neighbours are listed, so longer bonds may be left out. HSE06 often makes so wide a gap too narrow, by a few tenths of an eV or, in the widest, by over 2 eV, so levels may lie further from one edge or both than is given, and one just inside the true gap may be missed. The edges' error also passes into the formation energies of charged states, and of those with a shallow or localised carrier.", "The remaining notes are on the crystal's structure and ground state.", "Learned potentials relaxed some other structures of this formula and put them higher, and DFT didn't calculate them, so one may still be lower.", "The ground state's band edges weren't searched for again with spin–orbit coupling, so its gap with that may be too wide."]}, "run_times": {"this_property": ["Our DFT code, r²SCAN single point (32 atoms, 5×5×5 k-mesh): 13 s on 16 vCPUs (Intel Xeon).", "Our DFT code, HSE06 single point (32 atoms, 3×3×3 k-mesh): 46 s on 16 vCPUs (Intel Xeon).", "Our DFT code, r²SCAN single point with band energies (32 atoms, 4×4×4 k-mesh, bands at 4 k-points): 21 s on 4 vCPUs (Intel Xeon).", "Our DFT code, r²SCAN DFPT Γ-point phonons, permittivity and Born charges with their ground state (32 atoms, 32 k-points, further k-points of its own for the field's response): 2.2 min on 16 vCPUs (AMD EPYC).", "pydefect, finite-size charge corrections, 32 runs: 1 to 5 s each on 4 vCPUs, summing to 85 s.", "Our DFT code, r²SCAN single point, 5 runs (64 atoms, 1 k-point): from 17 s to 64 s (spin-polarised, charged cell) on 4 vCPUs (Intel Xeon), summing to 2.9 min.", "Our DFT code, r²SCAN single point with band energies (32 atoms, 4×4×4 k-mesh, bands at 12 k-points): 26 s on 4 vCPUs (Intel Xeon).", "Its runs, timed or not, include those on the perfect crystal, and any on an element, but not those behind its hull of competing phases."]}}